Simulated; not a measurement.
{"property": "core-level binding energies and their shifts (XPS)", "surface": "bare monoclinic HfO₂(001)", "species": "CO (carbon monoxide), adsorbed whole. Its O is bonded to 1 Hf of the surface; its C is bonded to 1 Hf and 1 O of the surface. Within the slab 1 Hf–O bond opened and 1 Hf–O bond formed.", "structure_from": "r²SCAN+rVV10 in our DFT code relaxed it, after a search with a learned potential. It's the lowest structure found in which the adsorbate stays whole, and its reactions, which may lead lower, weren't searched for. In that functional it lies at -1.43 eV from the clean slab and the free adsorbate.", "series": ["Core levels after adsorption of light diatomic gases on bare monoclinic HfO₂(001), changing the molecule", "Core levels after adsorption of CO on bare HfO₂, changing its form and face", "Core levels after adsorption of CO on monoclinic HfO₂(001), changing how the surface is ended"], "slab": "The slab was cut from the bulk crystal, with 4 trilayers, of which the lowest is held. Its back is bare and relaxed. Here its cell has 65 O, 32 Hf and C in all, on 1.06 nm², which makes 0.95 of the added species per nm². The clean face is metastable, as a rearranged form of a slab of 96 atoms lies about 0.4 eV lower in r²SCAN+rVV10.", "definition": "A binding energy is the energy that takes one electron out of that atom's core shell, with the other electrons relaxed and the nuclei held, as in the main line of an X-ray photoelectron spectrum (XPS). It counts from the clean face's vacuum level, with the substrate's own lines held where they are on the clean face, as spectra are aligned in practice. A measured spectrum counts from the sample's Fermi level, and so lies several eV lower, so it's the distances between the lines here, the substrate's included, that compare with one. A shift is this line less the other, so that a positive one is a higher binding energy. Its initial-state part is the change in the depth of the shell's Kohn–Sham level without a hole, and its final-state part is the rest, which is negative where the hole is better screened. Satellites, multiplets and vibrations are left out.", "method": "Plane-wave PAW DFT in VASP 6.6.1, in r²SCAN, HSE06 and PBEsol, all on that one structure, with a cutoff of 450 eV, real-space projectors, Gaussian smearing of 0.05 eV, the Γ point, and the Coulomb kernel cut off across the vacuum. The PAW files are O, Hf_sv_GW and C. Each energy is the difference of two self-consistent total energies, with and without the hole (ΔSCF). The hole is spherical and has no spin, and the rest of the core is frozen. The runs have no spin. The electron leaves the slab. Our own classical correction turns the thin slab, with a hole in every cell, into a thick solid with one hole. It treats the hole as a charge in a layered dielectric (after Komsa and Pasquarello, Phys. Rev. Lett. 110, 095505, 2013), whose permittivity is the slab's own answer to a field in r²SCAN. With a hole the bands' fillings are held, with few or no empty bands, so VASP's warnings of too few bands and of their order are expected. The energy is minimised until a step gains under 3 meV, or for at most 16 steps (twice, if those still gain over 30), in PBEsol from the ground state's orbitals, and then in each other functional from the last one's. That aims at the state which grows out of the ground state, though where the hole pulls an empty level down, electrons can drift into it. Charges are Bader's, from critic2, and count the hole's own. They're only a rough guide to a shift, since a hole makes its atom's basin swell, and the border between two atoms of one element moves easily. So a species' gain of Bader electrons overstates what the hole draws from the slab, most of all where its atom is bonded to the surface. A bond here is a distance within about 0.4 Å of the sum of two covalent radii.", "scale": "The calculation gives only differences, so each functional is made to match one measured line of each element, which no shift depends on: O 1s at 539.9 eV in H2O gas (as given by Ozaki et al., 2016); C 1s at 290.84 eV in CH4 gas (as given by Wang and Chong, 2025); Hf 4f7/2 at 14.2 eV from the Fermi level in hafnium (as given by the X-Ray Data Booklet), with HSE06 made to match r²SCAN on HfCl4 gas instead. ", "known_errors": "Our lab check was on OH, water and small molecules on oxides, half of them on TiO₂. r²SCAN missed 14 measured shifts between two lines of one element in one sample by 0.30 eV on average, or 11% of their mean size (HSE06 by 0.31 eV and PBEsol by 0.29 eV), and by 1.1 at most, and had the right sign in 14 of the 14 of 0.2 eV or more. It missed 4 distances between lines of unlike elements by 0.34 eV on average, or 0.16% (HSE06 by 0.26 eV and PBEsol by 0.53 eV), and by 0.5 at most. That met our own marks. It had no case like this one, with such a species on this sort of substrate, so these values' errors may be larger. A transition metal's own line in a compound is less sure: r²SCAN missed 6 measured shifts of Ti, Cr, Fe and Co between gases by 0.45 eV on average, or 18% (HSE06 by 0.30 eV). The scale of Hf is set in a metallic crystal, and carries over to other materials less well. On such scales r²SCAN's binding energies of gases were off from measurements by -0.1 to +0.1 eV for Sn, -1.2 to -0.3 eV for Ti, -1.1 to -0.3 eV for Cr, +0.3 to +0.4 eV for Fe and +0.2 to +0.9 eV for Co (at most 0.3%), and no other element was tested. A distance between such a line and another element's has that error too, and shifts between like compounds should be surer. On the molecules by which we chose the PAW files, r²SCAN's shifts differed on average from those of all-electron PySCF, whose whole core relaxes, by 0.03 eV for O (2%; 8 molecules; 0.05 eV in the final-state part alone), 0.05 eV for C (1%; 10 molecules; 0.03 eV in the final-state part alone) and 0.04 eV for Hf (2%; 3 molecules; 0.25 eV in the final-state part alone). In tests on a few insulators and semiconductors, a line moved by 0.03 eV on average and 0.16 at most with the holes twice as far apart, at the same coverage (21 holes, in PBEsol); by 0.03 eV on average and 0.10 at most with a thicker slab (9 holes, in PBEsol); by 0.01 eV on average and 0.08 at most with a finer k-mesh (15 holes, in PBEsol); by 0.03 eV on average and 0.13 at most with a cutoff of 600 eV and exact projectors (9 holes, in r²SCAN). Between our thin slabs of one compound, the distance of the substrate's own lines from each other varies by up to about 0.4 eV (0.7 in SrTiO₃). No shift of a surface species from a free molecule was checked against measurements, and such a one also has the error of the face's vacuum level. The lines are for this coverage, and include the field of the species in the other cells. In three PBEsol tests outside metals, a quarter of the coverage moved a line by 0.14 to 0.37 eV, or 14 to 27% of the species' change to the vacuum level. A line also depends on its structure: bonds 0.02 Å shorter moved one molecule's Hf 4f by 0.22 eV.", "substrate": {"about": "Its own lines are of a hole on one atom near the clean slab's middle, which is only 5 Å under its outermost atoms, moved by their initial-state shifts to the mean of that element's atoms there.", "binding_energy_eV": {"Hf 4f7/2": {"r²SCAN": 22.11, "HSE06": 22.1, "PBEsol": 21.76}, "O 1s": {"r²SCAN": 536.05, "HSE06": 536.04, "PBEsol": 536.18}}, "standard_deviation_of_those_atoms'_levels_in_r²SCAN_eV": {"Hf": 0.02, "O": 0.19}, "electronic_permittivity_in_the_slab's_middle_in_r²SCAN": 4.2, "change_of_the_vacuum_level_from_the_clean_face's_in_r²SCAN_eV": 0.25}, "lines": [{"line": "O 1s", "atom": "O1", "which_is": "O in CO, bonded to C, and to Hf of the surface", "atoms_like_it_with_itself": 1, "bond_lengths_ang": {"C": [1.27], "surface Hf": [2.1]}, "height_over_the_clean_face's_outermost_heavy_atom_ang": 0.5, "binding_energy_eV": {"r²SCAN": 538.0, "HSE06": 537.99, "PBEsol": 538.06}, "shifts": [{"from": "the substrate's own line", "eV": {"r²SCAN": 1.95, "HSE06": 1.95, "PBEsol": 1.87}, "initial-state_part_in_r²SCAN_eV": 1.14, "final-state_part_in_r²SCAN_eV": 0.81}, {"from": "free CO's O bonded to C", "eV": {"r²SCAN": -4.66, "HSE06": -4.61, "PBEsol": -4.69}, "initial-state_part_in_r²SCAN_eV": -1.24, "final-state_part_in_r²SCAN_eV": -3.42}], "in_r²SCAN": {"bader_charge_without_and_with_the_hole_e": [-1.27, -0.73], "species'_gain_of_bader_electrons_with_the_hole": 0.44, "correction_for_the_hole's_images_already_included_eV": 2.97}}, {"line": "C 1s", "atom": "C2", "which_is": "C in CO, bonded to O, and to O and Hf of the surface", "atoms_like_it_with_itself": 1, "bond_lengths_ang": {"O": [1.27], "surface O": [1.32], "surface Hf": [2.23]}, "height_over_the_clean_face's_outermost_heavy_atom_ang": 0.1, "doubt": "Its energy was slow to settle, probably as electrons drifted into a level that the hole pulls down. So every functional's value may include some or all of that transfer, and a measured line may be split, or lie higher. ", "binding_energy_eV": {"r²SCAN": 293.17, "HSE06": 293.49, "PBEsol": 293.12}, "shifts": [{"from": "free CO's C bonded to O", "eV": {"r²SCAN": -3.17, "HSE06": -3.03, "PBEsol": -3.27}, "initial-state_part_in_r²SCAN_eV": 1.02, "final-state_part_in_r²SCAN_eV": -4.19}], "in_r²SCAN": {"bader_charge_without_and_with_the_hole_e": [1.19, 0.49], "species'_gain_of_bader_electrons_with_the_hole": 1.04, "correction_for_the_hole's_images_already_included_eV": 2.91}}, {"line": "Hf 4f7/2", "atom": "Hf3", "which_is": "surface Hf bonded to 6 O, and to C of the species", "atoms_like_it_with_itself": 1, "bond_lengths_ang": {"O": [1.99, 2.05, 2.14, 2.19, 2.2, 2.28], "species C": [2.23]}, "height_over_the_clean_face's_outermost_heavy_atom_ang": -1.2, "binding_energy_eV": {"r²SCAN": 21.86, "HSE06": 21.84, "PBEsol": 21.52}, "shifts": [{"from": "the substrate's own line", "eV": {"r²SCAN": -0.25, "HSE06": -0.26, "PBEsol": -0.23}, "initial-state_part_in_r²SCAN_eV": -0.37, "final-state_part_in_r²SCAN_eV": 0.12}], "in_r²SCAN": {"bader_charge_without_and_with_the_hole_e": [2.55, 2.66], "correction_for_the_hole's_images_already_included_eV": 2.83}}, {"line": "O 1s", "atom": "O4", "which_is": "surface O bonded to 2 Hf, and to C of the species", "atoms_like_it_with_itself": 1, "bond_lengths_ang": {"Hf": [2.2, 2.29], "species C": [1.32]}, "height_over_the_clean_face's_outermost_heavy_atom_ang": 0.2, "binding_energy_eV": {"r²SCAN": 537.89, "HSE06": 537.88, "PBEsol": 537.98}, "shifts": [{"from": "the substrate's own line", "eV": {"r²SCAN": 1.84, "HSE06": 1.84, "PBEsol": 1.8}, "initial-state_part_in_r²SCAN_eV": 1.31, "final-state_part_in_r²SCAN_eV": 0.53}], "in_r²SCAN": {"bader_charge_without_and_with_the_hole_e": [-1.25, -0.74], "correction_for_the_hole's_images_already_included_eV": 2.94}}, {"line": "Hf 4f7/2", "atom": "Hf5", "which_is": "surface Hf bonded to 4 O, and to O of the species", "atoms_like_it_with_itself": 1, "bond_lengths_ang": {"O": [1.91, 1.96, 2.04, 2.18], "species O": [2.1]}, "height_over_the_clean_face's_outermost_heavy_atom_ang": -0.8, "binding_energy_eV": {"r²SCAN": 22.19, "HSE06": 22.21, "PBEsol": 21.87}, "shifts": [{"from": "the substrate's own line", "eV": {"r²SCAN": 0.08, "HSE06": 0.1, "PBEsol": 0.11}, "initial-state_part_in_r²SCAN_eV": -0.18, "final-state_part_in_r²SCAN_eV": 0.26}], "in_r²SCAN": {"bader_charge_without_and_with_the_hole_e": [2.56, 2.7], "correction_for_the_hole's_images_already_included_eV": 2.83}}, {"line": "Hf 4f7/2", "atom": "Hf6", "which_is": "surface Hf bonded to 6 O", "atoms_like_it_with_itself": 1, "bond_lengths_ang": {"O": [2.02, 2.02, 2.09, 2.14, 2.22, 2.29]}, "height_over_the_clean_face's_outermost_heavy_atom_ang": -0.8, "binding_energy_eV": {"r²SCAN": 22.28, "HSE06": 22.29, "PBEsol": 21.95}, "shifts": [{"from": "the substrate's own line", "eV": {"r²SCAN": 0.17, "HSE06": 0.19, "PBEsol": 0.19}, "initial-state_part_in_r²SCAN_eV": 0.01, "final-state_part_in_r²SCAN_eV": 0.16}], "in_r²SCAN": {"bader_charge_without_and_with_the_hole_e": [2.64, 2.77], "correction_for_the_hole's_images_already_included_eV": 2.82}}], "agreement_of_the_functionals": {"shifts_whose_sign_they_agree_on": 6, "shifts_whose_sign_they_disagree_on": 0, "other_shifts_within_0.1_eV_of_zero_in_one_or_more": 1, "their_mean_span": "0.08 eV, or 4% of the shifts' mean size"}, "clean_face's_top_atoms'_binding_energies_in_r²SCAN_eV": ["O bonded to 2 Hf, 0.3 Å deep: 535.15", "Hf bonded to 5 O, 0.9 Å deep: 22.14", "Hf bonded to 6 O, 1.1 Å deep: 21.97", "O bonded to 3 Hf, 1.7 Å deep: 536.33", "O bonded to 4 Hf, 2.0 Å deep: 536.36", "O bonded to 4 Hf, 2.6 Å deep: 536.13"], "structure": {"about": "In Å, with z along the outward normal. The atoms with lines are numbered, and the rest of the species and the slab's nearest atoms follow.", "cell_ang": [[10.179, 0.0, 0.0], [0.0, 10.368, 0.0], [0.0, 0.0, 21.0]], "atoms": ["O1 0.00 0.00 0.00", "C2 0.84 -0.86 -0.40", "Hf3 1.90 -2.32 -1.71", "O4 2.14 -0.61 -0.34", "Hf5 -1.38 0.83 -1.35", "Hf6 3.81 0.58 -1.37", "O -2.56 2.03 -0.44", "O 0.03 1.93 -2.14", "O 2.85 -3.64 -0.55", "O 5.11 1.90 -2.16", "O 2.73 2.09 -0.55", "O -1.96 -0.83 -2.39", "O 0.20 -3.36 -2.21", "O 5.43 -0.63 -0.83", "O 3.28 -1.02 -2.69", "O -2.35 1.68 -3.10", "O 2.87 -3.61 -3.19", "O 2.77 1.52 -3.10", "O 0.82 -1.20 -3.38", "Hf -3.62 3.20 -1.68", "Hf 4.11 -4.74 -1.53", "Hf -0.79 2.73 -4.01", "Hf 4.25 2.69 -3.98", "Hf 4.36 -2.43 -4.05", "Hf -0.70 -2.44 -3.96", "Hf 2.03 0.07 -4.34", "Hf -3.06 0.15 -4.35", "Hf 1.49 3.22 -1.60", "O 5.25 -3.31 -2.24", "Hf -3.54 -1.99 -1.62"]}, "run_times": ["the ground state of a slab in VASP, in PBEsol and then r²SCAN and then HSE06, with its answer to a field (98 atoms): 1,643 s on 16 vCPUs (AMD EPYC).", "a core hole of a slab in VASP, in PBEsol and then r²SCAN and then HSE06, 6 runs (98 atoms): 959 to 1,746 s each on 16 vCPUs (AMD EPYC)."]}